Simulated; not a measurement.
{"formula": "AgHfF5", "space_group": "Immm", "property": "elastic stiffness", "method": {"name": "r²SCAN, from the stresses under small strains with the atoms relaxed, at 0 K", "program": "dft", "known_error": "In our tests of r²SCAN on semiconductors and insulators without moments, the bulk modulus was typically 6% from the measured one (167 crystals), and the shear modulus 4%, mostly too high (57)."}, "notes": ["The values leave out spin–orbit coupling.", "The remaining notes are on the crystal's structure and ground state.", "r²SCAN puts Cu's and Ag's filled d levels too high, so such a compound's gap is typically 1 to 2 eV too narrow, and can close."], "caution": "Some of these results are doubtful; see the notes after them.", "values": {"bulk_modulus_GPa": null, "shear_modulus_GPa": null, "young_modulus_GPa": null, "poisson_ratio": null, "elastically_stable": null, "elastic_constants_GPa": null, "density_g_per_cm3": 5.11}, "structure": {"cell": {"a": 4.124, "b": 6.981, "c": 8.601}, "sites": [["Ag", "2a", 0, 0, 0], ["Hf", "2c", 0.5, 0.5, 0], ["F", "2d", 0.5, 0, 0.5], ["F", "4h", 0, 0.284, 0.5], ["F", "4i", 0, 0, 0.2711]], "relaxed_in": "r²SCAN", "starting_structure": "a calculated one from the Alexandria database"}, "ground_state": {"method": "r²SCAN", "program": "dft", "energy_above_hull_meV_per_atom": 86, "magnetic_order": "none"}, "notes_on_the_results": {"notes": ["A strain of about 1% moves atoms by up to 0.21 Å, too far for the stresses to be taken as linear in it, so there are no reliable elastic constants. The crystal is very soft along that motion, or unstable. Atoms of the site F3, counting that element's sites in the structure's order, move furthest, one of them roughly along b, under the strain ε₁ = −1%, ε₄ = −1.5% (x along a and y in the plane of a and b).", "A linear fit to the stresses all the same gives, in GPa, C₁₁ = 184, C₁₂ = 19.2, C₁₃ = 9.8, C₂₂ = 45.4, C₂₃ = 22.7, C₃₃ = 120, C₄₄ = −6.0, C₅₅ = 2.6, C₆₆ = 14.7 (atoms relaxed under strains of about 1%, x along a and y in the plane of a and b). By those the crystal would be mechanically unstable, but such a fit can't show that it is. These numbers may be far off, and don't count as results."]}, "run_times": {"this_property": ["r²SCAN relaxation in a fixed cell for the elastic constants, 6 runs (7 atoms, 192 k-points): from 7 s (3 steps) to 14 s (7 steps) on 16 vCPUs (AMD EPYC), summing to 61 s."]}}